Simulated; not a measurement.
{"formula": "CsSc(SeO3)2", "space_group": "Pnma", "property": "a calculation that gave no result", "of": "a U for most anions' p and metals' d shells, and the gap", "method": {"name": "ACBN0, starting from the crystal as relaxed in r²SCAN", "program": "Octopus 16.4", "in_general": "ACBN0 gives most anions' p shells and most metals' filled or filling d shells a U, from their Hartree–Fock energy, self-consistently in PBEsol without spin–orbit coupling. Its orbitals aren't orthogonalised, which can change gaps by 1 eV. A magnet starts from its ground state's order, and its orbitals' states aren't searched. On 67 crystals, four magnetic, our tests missed measured gaps by 0.5 eV on average, and by up to 2.4. Our own scripts read the gaps from them."}, "notes": ["Its times may leave out other runs that it had begun."], "structure": {"cell": {"a": 17.629, "b": 5.629, "c": 7.015}, "sites": [["Cs", "4c", 0.1064, 0.25, 0.1299], ["Sc", "4c", 0.3705, 0.25, 0.1465], ["Se", "4c", 0.0314, 0.25, 0.6091], ["Se", "4c", 0.2505, 0.25, 0.5844], ["O", "4c", 0.315, 0.25, 0.405], ["O", "4c", 0.4348, 0.25, 0.8848], ["O", "8d", 0.0524, 0.0139, 0.7518], ["O", "8d", 0.1953, 0.0164, 0.5209]], "relaxed_in": "r²SCAN", "starting_structure": "a measured one from the Crystallography Open Database"}, "notes_on_the_results": {"notes": ["The calculation was stopped at our limit on time or memory, which doesn't show that ACBN0 fails here."]}, "run_times": {"this_calculation": ["Octopus, PBEsol ACBN0 self-consistent DFT+U ground state, unfinished (40 atoms, 16 k-points, 34×42×104 real-space grid): 8.1 min on 32 vCPUs (Intel Xeon)."]}}